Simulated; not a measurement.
{"formula": "C4H9Br3FMnN", "space_group": "P2_1", "property": "band gap", "method": {"name": "HSE06, without phonons or spin–orbit coupling", "program": "dft"}, "notes": ["Excitations within a partly filled d shell can absorb light far below this gap.", "Coordinates of k are in the reciprocal axes of the conventional cell.", "The remaining notes are on the crystal's structure and ground state.", "r²SCAN+rVV10 can choose the wrong magnetic order, or give one to a crystal that really has none."], "values": {"band_gap_eV": 5.05, "gap_type": "indirect, but nearly direct", "valence_top_at": "Γ", "conduction_bottom_at": "zone-boundary point k = (0, 0.5, 0.5)", "least_direct_gap_eV": 5.06, "least_direct_gap_at": "Γ"}, "structure": {"cell": {"a": 7.779, "b": 6.657, "c": 9.37, "beta": 111.02}, "sites": [["N", "2a", 0.1187, -0.0042, 0.2276], ["H", "2a", 0.0028, 0.4204, 0.8261], ["H", "2a", 0.0558, 0.7314, 0.7584], ["H", "2a", 0.1029, 0.2982, 0.1517], ["H", "2a", 0.1456, 0.7772, 0.4019], ["H", "2a", 0.1848, 0.3992, 0.4527], ["H", "2a", 0.1963, 0.9784, 0.16], ["H", "2a", 0.3317, 0.0665, 0.6043], ["H", "2a", 0.3573, 0.869, 0.3922], ["H", "2a", 0.3607, 0.2881, 0.3983], ["Mn", "2a", 0.5007, 0.864, 0.9979], ["C", "2a", 0.0851, 0.2166, 0.2457], ["C", "2a", 0.2188, 0.909, 0.3852], ["C", "2a", 0.2212, 0.0788, 0.493], ["C", "2a", 0.2234, 0.2671, 0.4029], ["Br", "2a", 0.2094, 0.1221, 0.8889], ["Br", "2a", 0.3172, 0.6161, 0.1155], ["Br", "2a", 0.4025, 0.6125, 0.7565], ["F", "2a", 0.0533, 0.0737, 0.5176]], "relaxed_in": "r²SCAN+rVV10", "starting_structure": "a calculated one from the Open Quantum Materials Database"}, "ground_state": {"method": "r²SCAN+rVV10", "program": "dft", "energy_above_hull_meV_per_atom": 99, "band_gap_eV": 3.39, "magnetic_order": "antiferromagnetic"}, "notes_on_the_results": {"on_the_method": {"known_error": "We have no test on such salts of divalent manganese, and in our tests on ten ionic halides without moments, to which it gave 4 to 6 eV, HSE06 was 1.1 to 2.6 eV narrower than the measured band gap."}}, "run_times": {"this_property": ["HSE06 single point with band energies (38 atoms, 18 k-points, bands at 8 k-points, spin-polarised): 64 s on 16 vCPUs (AMD EPYC)."]}}